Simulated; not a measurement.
{"formula": "Fe8Sn2B3", "space_group": "Pmmn", "property": "plasma frequency and Fermi velocity", "method": {"name": "r²SCAN", "program": "The DFT code and BoltzTraP2 26.3.1", "known_error": "In our tests on 28 metals, its plasma frequencies missed the measured ones by 13% in the median and were mostly too high, most of all in the magnets Fe and FeSn, at 1.7 and 2.6 times the measured."}, "notes": ["BoltzTraP2 interpolated the bands from 2185 irreducible k-points. The sums over the Fermi surface are at 300 K, without spin–orbit coupling. The plasma frequency is Drude's, unscreened. All electrons are taken to have one mean free path λ, which isn't calculated. Correlations that make electrons heavier are left out.", "These are the figures of the magnetic order that is given, and can change much with that order.", "The remaining notes are on the crystal's structure and ground state.", "r²SCAN puts the magnetic metals Cr, Fe and Co too low in energy beside many of their compounds, so one that has been made can seem unstable, most of all where that element is among its competing phases. r²SCAN puts grey tin, the reference for Sn, about 0.1 eV per atom too far below white tin, the metal (against the real difference in Mehl et al., arXiv:2010.07168). So a metal's formation energy can be about 0.1 eV too high for each Sn atom, as our fit to measured intermetallics also finds, with a wide scatter. That changes its energy above the hull only where elemental Sn is a competing phase.", "r²SCAN can give a metal moments that are too large, or that the real one lacks, and can choose the wrong order."], "caution": "The crystal's structure or ground state is in some doubt; see the notes after the results.", "values": {"plasma_frequency_eV": 2.48, "rms_fermi_velocity_1e5_m_per_s": 2.35, "resistivity_times_mean_free_path_1e-16_ohm_m2": 22.9, "lowest_plasma_frequency_eV": 2.24, "highest_plasma_frequency_eV": 2.61, "resistivity_times_mean_free_path_along_best_axis_1e-16_ohm_m2": 18.7, "resistivity_times_mean_free_path_along_worst_axis_1e-16_ohm_m2": 29.2, "spin_polarisation_of_current_percent": 44}, "structure": {"origin_choice": 2, "cell": {"a": 2.965, "b": 14.987, "c": 6.792}, "sites": [["Fe", "2a", 0.25, 0.25, 0.1332], ["Fe", "2b", 0.25, 0.75, 0.2953], ["Fe", "4e", 0.25, 0.0357, 0.2523], ["Fe", "4e", 0.25, 0.111, 0.6282], ["Fe", "4e", 0.25, 0.664, 0.64], ["Sn", "4e", 0.25, 0.6159, 0.0305], ["B", "2a", 0.25, 0.25, 0.4819], ["B", "4e", 0.25, 0.5301, 0.5301]], "relaxed_in": "r²SCAN", "starting_structure": "a guess, made by putting other elements into a known structure and scaling its cell"}, "ground_state": {"method": "r²SCAN", "program": "dft", "energy_above_hull_meV_per_atom": 127, "magnetic_order": "ferromagnetic"}, "notes_on_the_results": {"notes": ["The plasma frequency is 2.61 eV along a, 2.56 along b and 2.24 along c, with a root mean square of 2.48.", "The resistivity times λ is 18.7 × 10⁻¹⁶ Ω m² along a, 23.1 along b and 29.2 along c, with a harmonic mean of 22.9.", "The mean plasma frequency is 2.10 eV for the majority spin and 1.31 eV for the minority spin, which add in squares. In these sums the two spins have 0.14 and 0.36 states per eV and atom, with root-mean-square velocities of 3.79 and 1.45 × 10⁵ m/s. With one relaxation time, the current's spin polarisation is 44%, in favour of the majority spin.", "The remaining notes are on the crystal's structure and ground state.", "The crystal's relaxation moved far from the starting structure."]}, "run_times": {"this_property": ["r²SCAN single point with band energies, 26 runs (26 atoms, 324 k-points, spin-polarised): from 67 s (bands at 60 k-points) to 2.3 min (bands at 219 k-points) on 16 vCPUs (AMD EPYC), summing to 47 min.", "BoltzTraP2, band interpolation and Boltzmann transport, 5 runs (26 atoms): from 4 s (30 bands, 60 irreducible k-points) to 37 s (28 bands, 2,185 irreducible k-points) on 4 vCPUs (Intel Xeon), summing to 62 s.", "Together these used 13 vCPU-hours."]}}